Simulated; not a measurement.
{"material": "amorphous SiO₂/largely crystalline HfO₂ with an oxide layer of 75% Nb and 25% Al", "family": "dipole layers between amorphous silica and largely crystalline hafnia", "design": {"dopant": "Nb", "codopant": "Al", "share": 25}, "added_cations_1e14_per_cm2": {"Al": 1.81, "Nb": 5.44}, "method": "Learned potentials made this structure. NEP89 quenched the two films, and PET-MAD relaxed them, and then, with every mass set to 25 u, melted the middle of the stack at 5000 K, held it at 3200 K for 4.5 ps, cooled it to 1400 K in 9 ps and then to 100 K, and relaxed it. r²SCAN at 500 eV (PAW, Γ point, dipole correction) then relaxed it for up to 12 steps, towards 0.12 eV/Å. Atoms tagged 0 stayed where the potentials put them, and those tagged 2 moved as one body. The undoped stacks' and crystalline oxides' values were calculated beforehand in the DFT code, with the same PAW files. A threshold shift is the vacuum step of a blank, which is the same stack with a layer of HfO₂, less this stack's.", "check_against_measurements": "This method missed its check: for six elements, differences between mean shifts were 0.32 V off, where 0.25 was allowed and predicting no change gives 0.44. That supports a large change's direction, and not its size. The other quantities are unchecked. Measured with Al alone, in other stacks: +40 mV for each 10¹⁴/cm² (Suarez-Segovia et al., IEEE Electron Device Letters), and +0.12 V for 0.56 nm of its oxide (Zheng et al., IEEE Transactions on Electron Devices, 2022). No measured shift was compared for Nb.", "limits": "There is no silicon channel, gate metal or fixed charge, and the layer was put at the interface by hand. The potentials have no explicit long-range electrostatics. PET-MAD's energies favour large dipoles more than r²SCAN's do, so it probably exaggerates differences between layers. The slab's free faces can set its gap. The melt's height is fixed by an assumed volume for each oxide, which the added thickness mostly repeats.", "note": "This is one small glass. Its step scatters from glass to glass by 0.6 to 1.2 V, depending on the layer, so only the mean of many is a prediction. A state's shares are as the DFT code divides it among the atoms, and another division would give other shares.", "zero_of_the_shifts": "The blank only adds HfO₂ to HfO₂, which should shift nothing, yet its vacuum step lies 0.26 ± 0.05 V from that of the stack with no layer, for an unknown cause. So the zero of these shifts is unsure by about that much, and those from the blank were mostly more negative than the measured ones. This layer's mean shift is negative from the blank and positive from the stack with no layer, so the calculation doesn't show which way it moves a threshold.", "threshold_shift_of_all_cells_V": {"mean": -0.023, "standard_error": 0.067, "cells": 127, "mean_from_the_stack_with_no_layer": 0.238}, "r2SCAN": {"vacuum_step_hafnia_less_silica_eV": -0.307, "slab_gap_eV": 2.596, "highest_filled_state_shares": {"O": 0.96, "Si": 0.0, "Hf": 0.04, "Al": 0.0, "Nb": 0.0}, "lowest_empty_state_shares": {"O": 0.33, "Si": 0.01, "Hf": 0.04, "Al": 0.0, "Nb": 0.62}, "threshold_shift_V": -1.369, "largest_force_left_eV_per_angstrom": 0.112, "dopants": {"Al": {"effective_coordination_number": 3.94, "oxygen_bond_angstrom": 1.784, "share_of_its_oxygens_on_Si": 0.57, "share_of_its_oxygens_on_Hf": 0.43}, "Nb": {"effective_coordination_number": 4.32, "oxygen_bond_angstrom": 1.882, "share_of_its_oxygens_on_Si": 0.24, "share_of_its_oxygens_on_Hf": 0.68}}, "Si_O_Si_bridges": 43, "oxygens_on_one_Si": 11, "O_O_bonds": 0}, "structure_from_the_learned_potentials": {"cell_angstrom": [10.5, 10.5, 29.0], "elements": "O O O O Si O O Si Si Si O O Si O O O O Si Si O O O O O Si Si O Si O O O O O Si Si Si O Si Si Si Si O O O O O O Si O O O O O O O O O O Si Si Si O O Si O O Si O O O Si O O O Hf O O Hf O O O Hf O O Hf O Hf Hf O O O O Hf Hf Hf O O O Hf Hf O O O O O O O Hf Hf Hf Hf O O Hf Hf O O O O Hf O O Hf Hf O Hf O Hf O O O Hf O O O O O O Hf O O O O O O Al O O O O Nb O O O Nb O O Al O O Nb Nb O O O O O Nb Nb O", "tags": "01001011111001110110111010011010100000000111001001101010000100000110111021211212122221222112111221122222221111111222111112112112121212122222121111111111111111111111111111", "positions_angstrom": [[6.782, 2.084, 7.25], [9.308, 8.224, 10.595], [2.41, 1.189, 8.047], [6.141, 0.869, 5.01], [8.48, 6.56, 14.422], [6.708, 7.78, 6.278], [5.082, 8.016, 11.578], [10.418, 1.984, 10.707], [10.322, 5.002, 9.544], [5.875, 9.165, 12.401], [2.909, 2.612, 12.381], [4.824, 8.987, 5.131], [7.979, 6.825, 6.696], [5.272, 2.641, 11.464], [4.734, 6.266, 9.453], [8.88, 6.995, 12.928], [10.348, 5.186, 7.932], [2.385, 0.483, 9.495], [8.454, 7.241, 9.598], [9.706, 1.882, 7.652], [1.312, 1.218, 10.458], [7.479, 9.075, 12.332], [8.921, 5.722, 9.952], [5.014, 4.557, 7.447], [5.176, 1.184, 10.816], [10.426, 5.354, 6.316], [1.465, 5.712, 5.864], [1.38, 5.771, 12.018], [2.088, 9.423, 9.125], [2.702, 5.34, 8.142], [0.987, 5.749, 10.447], [10.083, 3.88, 5.76], [10.354, 3.454, 10.024], [9.359, 0.531, 8.486], [7.016, 2.098, 5.637], [4.957, 0.007, 5.738], [5.346, 5.989, 5.188], [6.513, 0.741, 8.107], [1.21, 9.049, 7.77], [5.143, 7.518, 5.798], [9.977, 2.309, 6.106], [6.921, 7.517, 9.931], [10.048, 9.335, 12.948], [1.38, 7.181, 12.793], [9.336, 6.486, 5.821], [7.905, 10.429, 8.125], [3.767, 0.678, 10.25], [2.366, 6.455, 7.015], [0.948, 1.643, 5.771], [5.505, 0.166, 12.007], [6.218, 1.11, 9.617], [7.331, 5.355, 6.886], [5.43, 9.122, 13.959], [8.602, 1.874, 5.297], [3.793, 3.987, 10.083], [1.222, 7.476, 7.56], [6.362, 3.542, 5.237], [3.753, 7.246, 6.661], [2.174, 0.802, 6.451], [5.678, 6.8, 10.641], [5.979, 4.816, 6.166], [10.334, 9.829, 8.046], [5.356, 10.391, 7.336], [4.13, 4.898, 8.763], [1.809, 9.721, 6.423], [2.889, 5.134, 12.319], [4.01, 3.702, 11.734], [3.577, 0.885, 5.63], [9.329, 0.99, 10.038], [6.169, 5.587, 11.547], [8.954, 8.457, 12.166], [8.545, 7.534, 8.016], [7.578, 5.51, 22.164], [2.413, 1.616, 20.242], [2.326, 6.63, 22.46], [4.604, 4.148, 15.962], [9.266, 6.584, 20.232], [9.328, 1.378, 22.461], [3.424, 9.746, 16.236], [7.576, 8.037, 21.971], [4.805, 4.192, 13.25], [4.076, 4.046, 23.56], [4.068, 2.789, 21.977], [5.827, 8.002, 23.923], [2.326, 1.381, 22.462], [2.208, 6.502, 20.3], [5.828, 6.628, 22.455], [4.076, 9.295, 23.558], [2.329, 5.196, 23.99], [9.356, 1.45, 20.333], [9.824, 5.413, 17.567], [0.573, 8.036, 21.974], [7.718, 2.459, 19.797], [4.083, 2.583, 19.872], [3.039, 4.121, 17.322], [5.83, 5.194, 23.984], [0.575, 2.787, 21.979], [5.876, 8.137, 16.511], [5.562, 6.178, 16.065], [5.828, 1.379, 22.46], [9.327, 2.751, 23.932], [2.324, 8.003, 23.93], [5.827, 10.443, 23.987], [2.328, 10.445, 23.988], [4.076, 0.264, 22.168], [7.576, 2.786, 21.976], [4.318, 6.092, 17.634], [8.406, 3.932, 17.08], [7.503, 6.325, 19.302], [0.581, 2.133, 19.478], [1.778, 9.208, 17.312], [5.873, 1.748, 20.276], [1.036, 0.37, 18.128], [0.576, 9.292, 23.559], [7.577, 9.291, 23.557], [9.328, 10.441, 23.988], [1.507, 2.809, 17.436], [0.105, 8.104, 17.895], [7.815, 8.184, 18.444], [0.228, 1.421, 16.477], [1.819, 5.787, 17.777], [7.578, 0.262, 22.17], [0.72, 5.915, 16.096], [0.439, 5.875, 19.386], [9.326, 8.0, 23.926], [1.181, 8.858, 13.927], [6.941, 5.986, 14.378], [7.578, 4.045, 23.556], [7.999, 4.342, 19.409], [9.326, 5.194, 23.986], [7.141, 5.626, 17.367], [0.578, 4.043, 23.563], [3.637, 4.42, 19.329], [5.826, 2.754, 23.928], [4.429, 1.518, 14.883], [0.578, 0.26, 22.169], [0.579, 5.509, 22.17], [2.326, 2.753, 23.933], [9.329, 6.628, 22.457], [4.068, 8.039, 21.974], [5.641, 6.635, 20.094], [4.076, 5.512, 22.169], [2.555, 10.156, 13.309], [9.49, 2.444, 17.998], [9.007, 0.006, 16.926], [3.487, 5.138, 14.111], [2.141, 4.762, 15.288], [6.218, 0.528, 16.38], [0.763, 10.063, 15.647], [0.374, 4.717, 12.792], [5.672, 2.429, 16.376], [1.486, 1.944, 14.811], [0.589, 4.04, 19.726], [4.232, 6.56, 14.691], [8.974, 8.731, 17.157], [8.699, 7.779, 15.479], [7.991, 3.892, 12.995], [6.474, 4.81, 13.032], [4.23, 2.38, 17.796], [9.475, 5.367, 14.935], [3.817, 6.743, 19.324], [9.668, 3.504, 13.559], [9.589, 2.852, 15.378], [10.107, 2.135, 12.313], [7.016, 3.4, 15.561], [6.867, 2.654, 17.895], [3.201, 8.338, 18.631], [5.174, 9.635, 15.725], [2.899, 1.414, 13.827], [1.41, 7.676, 15.613]]}, "structure_after_r2SCAN": {"cell_angstrom": [10.5, 10.5, 29.0], "elements": "O O O O Si O O Si Si Si O O Si O O O O Si Si O O O O O Si Si O Si O O O O O Si Si Si O Si Si Si Si O O O O O O Si O O O O O O O O O O Si Si Si O O Si O O Si O O O Si O O O Hf O O Hf O O O Hf O O Hf O Hf Hf O O O O Hf Hf Hf O O O Hf Hf O O O O O O O Hf Hf Hf Hf O O Hf Hf O O O O Hf O O Hf Hf O Hf O Hf O O O Hf O O O O O O Hf O O O O O O Al O O O O Nb O O O Nb O O Al O O Nb Nb O O O O O Nb Nb O", "tags": "01001011111001110110111010011010100000000111001001101010000100000110111021211212122221222112111221122222221111111222111112112112121212122222121111111111111111111111111111", "positions_angstrom": [[6.782, 2.084, 7.25], [9.288, 8.196, 10.566], [2.41, 1.189, 8.047], [6.141, 0.869, 5.01], [8.408, 6.422, 14.312], [6.708, 7.78, 6.278], [5.037, 8.023, 11.486], [10.407, 1.945, 10.686], [10.28, 4.962, 9.532], [5.836, 9.127, 12.356], [2.87, 2.52, 12.275], [4.824, 8.987, 5.131], [7.979, 6.825, 6.696], [5.262, 2.621, 11.408], [4.699, 6.275, 9.423], [8.803, 6.921, 12.837], [10.348, 5.186, 7.932], [2.391, 0.46, 9.482], [8.436, 7.211, 9.584], [9.706, 1.882, 7.652], [1.305, 1.198, 10.418], [7.438, 9.042, 12.287], [8.876, 5.682, 9.926], [5.014, 4.557, 7.447], [5.175, 1.151, 10.806], [10.426, 5.354, 6.316], [1.465, 5.712, 5.864], [1.328, 5.652, 11.98], [2.097, 9.404, 9.116], [2.702, 5.34, 8.142], [0.953, 5.704, 10.407], [10.083, 3.88, 5.76], [10.315, 3.412, 10.007], [9.359, 0.531, 8.486], [7.016, 2.098, 5.637], [4.957, 0.007, 5.738], [5.346, 5.989, 5.188], [6.513, 0.741, 8.107], [1.21, 9.049, 7.77], [5.143, 7.518, 5.798], [9.977, 2.309, 6.106], [6.901, 7.492, 9.886], [10.007, 9.253, 12.923], [1.303, 7.038, 12.78], [9.336, 6.486, 5.821], [7.905, 10.429, 8.125], [3.773, 0.639, 10.231], [2.366, 6.455, 7.015], [0.948, 1.643, 5.771], [5.476, 0.147, 12.015], [6.228, 1.078, 9.621], [7.331, 5.355, 6.886], [5.366, 8.972, 13.891], [8.602, 1.874, 5.297], [3.786, 3.953, 10.04], [1.222, 7.476, 7.56], [6.362, 3.542, 5.237], [3.753, 7.246, 6.661], [2.174, 0.802, 6.451], [5.653, 6.794, 10.603], [5.979, 4.816, 6.166], [10.334, 9.829, 8.046], [5.356, 10.391, 7.336], [4.13, 4.898, 8.763], [1.809, 9.721, 6.423], [2.838, 5.026, 12.26], [3.961, 3.641, 11.682], [3.577, 0.885, 5.63], [9.311, 0.956, 10.036], [6.13, 5.57, 11.493], [8.906, 8.405, 12.133], [8.545, 7.534, 8.016], [7.384, 5.07, 21.937], [2.251, 1.25, 20.04], [2.132, 6.189, 22.234], [4.478, 3.964, 15.774], [9.112, 6.218, 20.064], [9.134, 0.938, 22.235], [3.304, 9.572, 16.149], [7.382, 7.596, 21.745], [4.762, 4.124, 13.16], [3.882, 3.606, 23.334], [3.874, 2.349, 21.751], [5.632, 7.562, 23.697], [2.132, 0.94, 22.235], [2.045, 6.16, 20.12], [5.634, 6.188, 22.229], [3.881, 8.855, 23.332], [2.135, 4.755, 23.764], [9.142, 1.062, 20.122], [9.722, 5.137, 17.401], [0.379, 7.596, 21.748], [7.532, 2.11, 19.587], [3.902, 2.232, 19.654], [2.916, 3.865, 17.159], [5.635, 4.754, 23.758], [0.38, 2.346, 21.753], [5.791, 7.932, 16.468], [5.475, 5.989, 15.975], [5.633, 0.938, 22.234], [9.133, 2.31, 23.706], [2.13, 7.562, 23.703], [5.632, 10.002, 23.76], [2.133, 10.004, 23.762], [3.882, -0.177, 21.942], [7.382, 2.346, 21.75], [4.215, 5.821, 17.506], [8.285, 3.689, 16.954], [7.345, 6.019, 19.193], [0.391, 1.808, 19.397], [1.67, 8.974, 17.231], [5.684, 1.383, 20.036], [0.884, 0.126, 18.016], [0.382, 8.851, 23.333], [7.383, 8.85, 23.331], [9.133, 10.001, 23.762], [1.406, 2.552, 17.293], [0.002, 7.837, 17.81], [7.684, 7.895, 18.387], [0.124, 1.21, 16.371], [1.709, 5.525, 17.643], [7.383, -0.179, 21.944], [0.632, 5.746, 15.982], [0.292, 5.554, 19.23], [9.132, 7.559, 23.7], [1.134, 8.732, 13.881], [6.879, 5.846, 14.274], [7.384, 3.604, 23.33], [7.824, 4.013, 19.238], [9.131, 4.753, 23.76], [7.044, 5.39, 17.233], [0.383, 3.603, 23.337], [3.481, 4.101, 19.167], [5.631, 2.314, 23.702], [4.342, 1.362, 14.705], [0.383, -0.18, 21.942], [0.384, 5.068, 21.944], [2.131, 2.313, 23.707], [9.134, 6.187, 22.231], [3.874, 7.598, 21.748], [5.477, 6.26, 19.953], [3.882, 5.072, 21.943], [2.491, 9.994, 13.175], [9.363, 2.185, 17.852], [8.87, -0.244, 16.888], [3.432, 4.99, 14.067], [2.032, 4.592, 15.151], [6.103, 0.319, 16.218], [0.652, 9.866, 15.559], [0.327, 4.575, 12.697], [5.555, 2.235, 16.163], [1.408, 1.741, 14.695], [0.418, 3.721, 19.54], [4.144, 6.439, 14.622], [8.853, 8.489, 17.129], [8.636, 7.585, 15.413], [7.942, 3.78, 12.843], [6.43, 4.695, 12.922], [4.114, 2.142, 17.564], [9.408, 5.212, 14.766], [3.664, 6.431, 19.198], [9.589, 3.394, 13.486], [9.506, 2.689, 15.266], [10.1, 2.018, 12.285], [6.917, 3.23, 15.383], [6.723, 2.398, 17.689], [3.072, 8.04, 18.501], [5.064, 9.408, 15.665], [2.808, 1.263, 13.675], [1.367, 7.506, 15.558]]}, "run_times": ["melt and quench of 2 cells with the learned potential PET-MAD, 64 runs (170 atoms): 2,141 to 6,332 s each on 4 vCPUs (AMD EPYC, Intel Xeon).", "r²SCAN relaxation, 128 runs (170 atoms): 119 to 1,205 s each on 16 vCPUs (AMD EPYC, Intel Xeon).", "HSE06 single point, 4 runs (170 atoms): 407 to 812 s each on 16 vCPUs (AMD EPYC)."]}